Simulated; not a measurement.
{"material": "amorphous Y₆₅Sr₃₀Al₅ oxide", "family": "amorphous high-κ oxides", "design": {"base": "Y", "second": "Al", "second_percent": 5, "third": "Sr", "third_percent": 30, "fourth": null, "fourth_percent": 0, "nitrogen": 0}, "nominal_atomic_percent": {"Al": 2.13, "O": 57.45, "Sr": 12.77, "Y": 27.66}, "method": "One cell of this glass, which learned potentials quenched from the melt and DFT then relaxed. One cell's values scatter about the glass's. Springs kept the hot anions from pairing. So fast a quench leaves more disorder than a real glass has, and the composition may really crystallise or unmix. VASP then calculated the cells in r²SCAN+rVV10 at one k-point, without spin. A cell counts as relaxed if no force is over 0.15 eV/Å. A learned potential proposes how the ions follow a strain or a field, and directions in which it slides are pinned. That can leave one cell's modulus a fifth too high. The moduli are Voigt's averages, an upper bound. Neighbours are counted within 1.32 times the cation's usual distance to its three nearest anions, and their means are over the cations. The mean bond length averages each kind of bond's median. The formation energy is from the elements' crystals and molecules, whose runs had their own cutoff and k-meshes, with no correction. The electrons' responses are plain r²SCAN's. The spectrum is of independent electrons on a finer mesh, with the empty bands raised by HSE06's shift. Tauc's line is fitted where α is 30,000 to 200,000 per cm, and no gap is given where it ends well below the cells' lowest transitions. The index is at 633 nm, from ε∞ in a finite field, with that spectrum's dispersion.", "check_against_measurements": {"summary": "Against measurements on dense films and bulk glasses of oxides and oxynitrides, this method's mean error, and its root-mean-square error in a change, were: density 1% low and 5% (45 cases); Young's modulus 18% low and 21% (29 cases); index 1% high and 3% (34 cases); dielectric constant κ 3% low and 37% (76 cases); Tauc gap 13% low and 23% (31 cases, and 1 with no value). Over amorphous materials of all sorts, they were 1% high and 2% for 50 bond lengths, and 1% high and 13% for 53 coordination numbers. No formation energy or thermal conductivity was compared.", "properties": {"density": {"bar": "met", "least_change_taken_as_resolved": "12%"}, "Young's modulus": {"bar": "missed, with an error in a change of 21% (23% among films), against a bar of 11% and 64% for predicting no change", "least_change_taken_as_resolved": "26%"}, "refractive index": {"bar": "missed, with an error in a change of 4.1% among films, against a bar of 3.5% and 19% for predicting no change", "least_change_taken_as_resolved": "7%"}, "dielectric constant κ": {"bar": "missed, with an error in a change of 37% (45% among films), against a bar of 15% and 90% for predicting no change", "least_change_taken_as_resolved": "57%"}, "Tauc gap": {"bar": "missed, with an error in a change of 23%, against a bar of 9% and 39% for predicting no change", "least_change_taken_as_resolved": "26%"}, "mean bond length": {"bar": "missed, with an error in a change of 2.7% among films, against a bar of 2% and 22% for predicting no change", "least_change_taken_as_resolved": "4%"}, "mean coordination number": {"bar": "missed, with an error in a change of 13% (15% among films), against a bar of 10% and 69% for predicting no change", "least_change_taken_as_resolved": "17%"}}}, "atoms_in_the_cell": {"Al": 2, "O": 58, "Sr": 13, "Y": 28}, "density_g_per_cm3": 4.854, "youngs_modulus_gpa": 102.539, "mean_coordination": 5.884, "mean_bond_length_angstrom": 2.341, "formation_energy_ev_per_atom": -3.561, "static_dielectric_constant": 16.196, "refractive_index": 1.931, "tauc_gap_ev": 4.703, "bulk_modulus_gpa": 89.616, "shear_modulus_gpa": 39.158, "electronic_dielectric_constant": 3.618, "hse06_gap_between_levels_at_gamma_ev": 4.47, "failures": [], "structure_from_the_learned_potential": {"cubic_cell_side_angstrom": 11.646, "positions_angstrom": {"Al": [[10.988, 4.104, 2.572], [6.957, 10.408, 8.88]], "O": [[0.546, 4.604, 3.733], [10.826, 8.439, 1.547], [4.814, 11.373, 2.312], [5.773, 3.813, 9.455], [11.287, 7.345, 8.695], [5.376, 3.608, 3.254], [9.093, 10.105, 4.083], [0.358, 2.999, 1.569], [3.012, 5.648, 1.39], [6.766, 0.499, 8.935], [7.505, 1.027, 1.92], [11.112, 9.729, 6.184], [9.727, 5.189, 10.096], [6.742, 6.562, 9.655], [6.683, 5.964, 0.815], [10.33, 5.519, 1.738], [1.028, 6.216, 6.366], [9.591, 0.666, 7.368], [2.713, 2.649, 4.64], [7.164, 6.491, 3.98], [2.973, 9.292, 10.354], [0.471, 0.182, 4.817], [3.243, 2.467, 1.396], [1.776, 9.345, 2.833], [9.687, 3.207, 3.335], [5.439, 2.008, 6.615], [6.111, 5.188, 6.336], [6.225, 9.88, 7.335], [6.758, 3.204, 0.468], [4.346, 7.749, 4.508], [8.649, 9.989, 8.687], [3.301, 4.757, 7.103], [8.347, 2.683, 9.59], [7.49, 0.376, 5.578], [8.647, 7.715, 6.392], [5.152, 0.959, 11.323], [3.348, 10.896, 4.941], [9.082, 0.159, 11.194], [0.319, 3.364, 7.345], [0.69, 11.046, 8.392], [2.25, 11.531, 0.515], [11.434, 1.839, 10.006], [9.071, 3.453, 6.916], [11.081, 11.119, 1.833], [11.18, 9.948, 10.677], [8.851, 7.945, 11.229], [4.799, 7.541, 7.301], [3.562, 6.049, 9.894], [3.628, 11.355, 7.708], [7.562, 9.383, 1.587], [2.226, 8.698, 7.355], [5.993, 9.81, 4.55], [4.577, 8.541, 1.135], [11.014, 7.736, 4.266], [2.598, 2.834, 10.038], [1.029, 7.55, 11.384], [5.895, 9.697, 10.137], [3.17, 5.324, 4.412]], "Sr": [[7.641, 4.324, 2.423], [4.621, 1.722, 8.963], [5.046, 6.203, 2.807], [1.553, 1.609, 8.293], [8.335, 5.307, 5.691], [8.801, 7.535, 8.856], [9.912, 1.473, 1.498], [4.259, 4.091, 11.352], [10.437, 1.924, 5.441], [2.243, 0.648, 3.266], [8.945, 7.698, 3.006], [0.916, 6.93, 2.786], [1.521, 5.371, 8.774]], "Y": [[0.911, 9.81, 0.801], [10.612, 6.73, 11.556], [11.242, 9.972, 3.822], [2.518, 3.963, 2.752], [7.304, 1.344, 10.983], [10.34, 11.572, 9.345], [1.485, 4.216, 5.693], [4.033, 9.523, 3.356], [3.097, 6.911, 6.054], [1.52, 1.895, 11.643], [10.207, 3.416, 8.861], [5.243, 11.472, 6.016], [9.446, 9.877, 0.506], [4.306, 10.676, 0.126], [8.867, 10.4, 6.35], [11.025, 7.622, 6.394], [6.301, 7.904, 5.658], [4.696, 3.719, 5.407], [3.14, 7.296, 11.548], [5.394, 1.837, 1.831], [1.619, 10.633, 6.415], [7.621, 1.882, 7.376], [7.489, 4.678, 10.591], [5.19, 5.588, 8.336], [6.67, 7.948, 11.633], [0.93, 8.984, 9.293], [4.192, 9.313, 8.445], [7.274, 10.915, 3.186]]}}, "structure_relaxed_by_dft": {"cubic_cell_side_angstrom": 11.64, "positions_angstrom": {"Al": [[10.984, 4.104, 2.573], [6.955, 10.396, 8.872]], "O": [[0.543, 4.612, 3.733], [10.815, 8.438, 1.552], [4.82, 11.373, 2.313], [5.762, 3.807, 9.445], [11.267, 7.341, 8.716], [5.376, 3.608, 3.245], [9.096, 10.103, 4.085], [0.366, 2.987, 1.589], [3.011, 5.641, 1.379], [6.748, 0.493, 8.903], [7.503, 1.006, 1.89], [11.112, 9.73, 6.192], [9.703, 5.184, 10.091], [6.724, 6.562, 9.648], [6.622, 5.948, 0.792], [10.349, 5.515, 1.719], [1.027, 6.194, 6.396], [9.593, 0.678, 7.359], [2.719, 2.649, 4.631], [7.16, 6.479, 3.958], [2.98, 9.28, 10.354], [0.48, 0.187, 4.82], [3.247, 2.474, 1.386], [1.783, 9.355, 2.834], [9.674, 3.215, 3.332], [5.435, 2.01, 6.6], [6.103, 5.208, 6.324], [6.226, 9.851, 7.333], [6.757, 3.193, 0.46], [4.343, 7.743, 4.507], [8.65, 9.984, 8.673], [3.307, 4.733, 7.096], [8.336, 2.679, 9.578], [7.48, 0.365, 5.567], [8.662, 7.712, 6.369], [5.137, 0.964, 11.306], [3.352, 10.889, 4.944], [9.075, 0.154, 11.18], [0.308, 3.337, 7.324], [0.697, 11.032, 8.399], [2.251, 11.529, 0.508], [11.429, 1.841, 10.011], [9.055, 3.457, 6.908], [11.075, 11.123, 1.831], [11.169, 9.935, 10.677], [8.835, 7.946, 11.219], [4.783, 7.531, 7.293], [3.553, 6.053, 9.877], [3.626, 11.341, 7.713], [7.561, 9.365, 1.608], [2.216, 8.691, 7.357], [5.994, 9.795, 4.551], [4.573, 8.538, 1.145], [11.042, 7.746, 4.276], [2.586, 2.866, 10.036], [1.041, 7.552, 11.399], [5.903, 9.692, 10.143], [3.171, 5.323, 4.412]], "Sr": [[7.628, 4.334, 2.415], [4.611, 1.735, 8.95], [5.026, 6.202, 2.809], [1.543, 1.605, 8.308], [8.335, 5.298, 5.677], [8.777, 7.537, 8.844], [9.9, 1.476, 1.48], [4.263, 4.097, 11.352], [10.461, 1.945, 5.444], [2.25, 0.643, 3.265], [8.953, 7.716, 3.044], [0.906, 6.931, 2.75], [1.522, 5.334, 8.78]], "Y": [[0.906, 9.813, 0.806], [10.607, 6.743, 11.529], [11.25, 9.973, 3.825], [2.512, 3.959, 2.755], [7.296, 1.336, 10.959], [10.337, 11.558, 9.341], [1.491, 4.209, 5.69], [4.041, 9.517, 3.359], [3.086, 6.906, 6.049], [1.522, 1.9, 0.007], [10.188, 3.409, 8.852], [5.24, 11.458, 6.028], [9.433, 9.873, 0.514], [4.302, 10.669, 0.13], [8.875, 10.396, 6.349], [11.03, 7.62, 6.405], [6.292, 7.887, 5.658], [4.697, 3.724, 5.401], [3.15, 7.293, 11.541], [5.397, 1.834, 1.814], [1.628, 10.63, 6.417], [7.617, 1.874, 7.353], [7.472, 4.68, 10.58], [5.177, 5.583, 8.329], [6.664, 7.948, 11.639], [0.934, 8.973, 9.297], [4.192, 9.299, 8.447], [7.269, 10.914, 3.198]]}}, "run_times": ["melt and quench on the learned potential PET-MAD-S 1.6 (with VASP's single points, to correct its pressure), 6 runs (99 to 101 atoms): 7,538 to 12,493 s each on 4 vCPUs (AMD EPYC).", "r²SCAN+rVV10 relaxation in VASP, 6 runs (99 to 101 atoms): 244 to 1,392 s each on 16 vCPUs (AMD EPYC, Intel Xeon).", "r²SCAN response to a field in VASP, 4 runs (101 atoms): 1,128 to 3,658 s each on 16 vCPUs (AMD EPYC, Intel Xeon).", "r²SCAN+rVV10 force constants in VASP, 4 runs (101 atoms): 710 to 1,153 s each on 16 vCPUs (AMD EPYC, Intel Xeon).", "r²SCAN+rVV10 elastic constants in VASP, 6 runs (99 to 101 atoms): 841 to 1,656 s each on 16 vCPUs (AMD EPYC, Intel Xeon).", "HSE06 levels in VASP, 4 runs (101 atoms): 158 to 619 s each on 16 vCPUs (AMD EPYC, Intel Xeon).", "r²SCAN optical spectrum in VASP, 4 runs (101 atoms): 887 to 1,346 s each on 16 vCPUs (AMD EPYC, Intel Xeon)."]}